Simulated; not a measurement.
{"material": "amorphous Sb₄₀Se₅₅S₅", "nominal_atomic_percent": {"S": 5.0, "Sb": 40.0, "Se": 55.0}, "how_its_cells_were_made": "A learned potential (a NEP) cooled 6 melts of about 100 atoms (starting temperature 1200 K) at 0.7 to 6.3 K/ps, under 0.3 GPa, and another, PET-MAD, annealed them. VASP, in r²SCAN+rVV10 without spin, then relaxed each glass's atoms and volume at 0 K. The melts were cooled under a load, which was chosen to bring six trial glasses near their measured densities. So fast a quench leaves more disorder than a real glass has, and the composition may really crystallise or unmix.", "cell": "Number 4 of 6. One cell's values scatter about the glass's.", "atoms_in_the_cell": {"S": 5, "Sb": 40, "Se": 55}, "structure": {"method": "A learned potential's quench, last relaxed in r²SCAN+rVV10 by our DFT code.", "cubic_cell_side_angstrom": 14.523, "positions_angstrom": {"S": [[6.57, 13.0, 12.92], [7.58, 0.7, 4.25], [11.95, 13.69, 9.61], [13.14, 11.63, 0.83], [0.94, 1.22, 1.62]], "Sb": [[4.19, 2.59, 1.63], [2.76, 9.98, 14.27], [5.18, 13.44, 10.87], [7.88, 4.84, 4.26], [7.77, 11.82, 7.11], [9.72, 9.64, 9.76], [5.75, 8.12, 5.03], [7.73, 8.23, 1.43], [13.03, 9.93, 13.5], [8.48, 6.45, 11.59], [2.51, 1.47, 10.86], [0.4, 10.69, 2.4], [0.78, 8.91, 10.76], [4.87, 7.68, 10.93], [10.09, 4.81, 7.49], [2.86, 0.78, 6.9], [14.43, 6.09, 2.94], [4.1, 11.34, 5.96], [14.08, 0.93, 8.36], [10.28, 0.98, 9.44], [11.29, 0.05, 1.47], [5.25, 14.33, 4.23], [0.09, 3.23, 0.47], [7.08, 10.54, 12.78], [11.94, 6.45, 0.33], [9.26, 14.16, 12.6], [5.81, 3.39, 11.61], [12.68, 7.8, 8.02], [0.46, 11.16, 7.38], [0.58, 2.01, 3.97], [10.77, 10.62, 1.99], [1.93, 7.53, 7.23], [13.34, 13.13, 4.28], [3.42, 5.38, 4.08], [12.39, 4.85, 11.51], [1.93, 5.01, 11.33], [10.25, 7.79, 4.73], [7.64, 1.36, 6.62], [13.03, 13.57, 11.85], [7.76, 1.4, 1.15]], "Se": [[13.6, 10.64, 9.47], [11.13, 6.6, 10.08], [0.8, 8.58, 0.95], [5.75, 7.0, 2.61], [1.08, 5.35, 5.22], [9.67, 3.22, 5.43], [9.76, 14.46, 7.09], [4.78, 10.24, 11.68], [10.7, 4.58, 13.54], [7.67, 7.98, 9.62], [3.98, 2.85, 4.27], [1.25, 2.74, 7.39], [7.86, 4.27, 10.25], [4.84, 5.93, 6.19], [13.86, 6.43, 13.02], [11.88, 2.86, 8.62], [2.72, 7.25, 12.48], [12.12, 5.87, 6.22], [8.33, 11.87, 9.64], [1.69, 14.17, 4.81], [14.42, 1.67, 10.88], [8.13, 1.91, 13.13], [6.41, 10.42, 0.75], [10.74, 12.82, 3.62], [6.22, 6.73, 12.97], [14.44, 8.82, 6.05], [10.69, 8.58, 14.05], [8.2, 6.6, 6.22], [4.81, 0.08, 1.66], [5.96, 1.31, 9.99], [5.76, 10.09, 7.53], [3.27, 9.15, 4.79], [1.72, 5.12, 1.3], [12.7, 1.08, 4.49], [12.35, 9.11, 3.29], [5.7, 11.81, 3.96], [6.02, 13.74, 7.36], [2.66, 9.44, 9.05], [3.26, 14.16, 12.5], [13.08, 3.9, 2.65], [0.3, 6.29, 8.92], [8.55, 9.62, 3.53], [11.4, 11.51, 12.25], [2.37, 12.01, 1.31], [1.85, 13.79, 8.77], [1.24, 11.0, 12.37], [2.6, 3.12, 13.07], [9.24, 13.23, 0.52], [11.6, 0.93, 12.97], [10.1, 2.27, 1.95], [4.1, 4.68, 9.92], [10.37, 9.55, 7.27], [6.55, 3.72, 1.29], [12.78, 12.33, 6.62], [9.73, 5.98, 2.8]]}}, "density": {"method": "The volume that VASP's r²SCAN+rVV10 gave after the learned potential's quench.", "known_error": "It was about 4% under the measured density in 32 chalcogenide glasses and films.", "g_per_cm3": 5.08}, "thermal_conductivity": {"method": "Calculated by the harmonic theory of Allen and Feldman, in r²SCAN+rVV10 without spin, by our plane-wave PAW DFT code. That relaxed the cell's atoms again at its volume, to 0.003 eV/Å, and found its force constants by perturbation theory, at 300 eV and Γ. They were interpolated to 4×4×4 wavevectors, with the long-ranged forces of the Born charges. A mode's diffusivity sums its couplings to the others by the heat flux, and we gave that sum's delta function a Gaussian's standard deviation of 0.34 meV, which is four spacings of the lower half of the modes. The modes have Bose–Einstein statistics, and the structure is frozen at every temperature. Anharmonicity, the long free paths of sound waves, any electrons' heat and a film's interfaces are left out.", "known_error": "It usually reads low, and it failed its check on changes. For about 35 chalcogenide glasses and films at room temperature, it gave a median of about 0.75 of the measured value, and 0.6 to 1.15 for eight in ten. Most bulk selenides read about 0.7, as did Ge₂Sb₂Te₅, the best-measured film, while one laboratory's films and two Te-rich glasses mostly read high. It followed the changes among bulk Ge–Ga–Se glasses, but among like tellurides it did worse than assuming none. Other temperatures are unchecked, and many such glasses soften or crystallise below 600 K.", "at_300_k_w_per_m_k": 0.189, "along_x_y_and_z_at_300_k_w_per_m_k": [0.191, 0.201, 0.175], "by_temperature_w_per_m_k": {"100 K": 0.167, "150 K": 0.18, "200 K": 0.185, "250 K": 0.188, "300 K": 0.189, "400 K": 0.191, "500 K": 0.191, "600 K": 0.192}}, "dielectric_response": {"method": "Perturbation theory in r²SCAN+rVV10 by our DFT code, on one shifted k-point, with the ions' part from the harmonic modes at Γ. One soft mode can dominate that part in a cell.", "known_error": "These weren't checked against measurements, and defect levels in a quenched cell's gap can inflate them. In 99 chalcogenide cells the electronic constant was a median 6% above that of a method in VASP, and the static one 9%. In this cell, the program warned that the k-points may be too few for this response.", "electronic_dielectric_constant": 9.99, "static_dielectric_constant": 40.1, "mean_born_charges_e": {"S": -2.06, "Sb": 3.29, "Se": -2.21}}, "notes_on_the_results": {"remarks": ["1 of the 6 melts showed Bragg peaks at first, and ended amorphous only when cooled again, faster."]}, "run_times": ["r²SCAN+rVV10 relaxation, perturbation theory with a field and Allen–Feldman sums in our DFT code (100 atoms): 1,075 s on 16 vCPUs (AMD EPYC)."]}